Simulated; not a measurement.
{"formula": "Ba2Zr7O16", "space_group": "R-3", "property": "point defect", "of": {"defect": "interstitial Ba"}, "method": {"name": "HSE06 supercell at one k-point, with the atoms held where r²SCAN left them after a search in PBEsol, and corrected for its size", "program": "VASP 6.6.1, with our DFT code for the band gap and the permittivities, and pydefect 0.10.1 for the correction"}, "notes": ["Charges from +2 to 0 were calculated, in a supercell of 75 atoms whose images lie 9.8 Å apart. There, at one mean-value k-point, away from Γ, VASP relaxed nine defect structures with PBEsol, and then, with r²SCAN, the best at each charge that the defect held. A relaxation stops, often at its first step in the second functional, once it is predicted to gain under 4 meV more in the first or 8 meV in the second, and that gain is counted. One that runs out of steps may have up to 50 meV left. The size correction (after Kumagai and Oba) uses a static permittivity of 21 to 24 by axis.", "The remaining notes are on the crystal's structure and ground state.", "The gap in r²SCAN is typically 20 to 30% too narrow, by our tests."], "caution": "Some of these results are doubtful; see the notes after them.", "structure": {"cell": {"a": 6.479, "c": 27.197}, "sites": [["Ba", "6c", 0, 0, 0.3337], ["Zr", "3a", 0, 0, 0], ["Zr", "18f", 0.0021, 0.3689, 0.8837], ["O", "6c", 0, 0, 0.2342], ["O", "6c", 0, 0, 0.4315], ["O", "18f", 0.0054, 0.2693, 0.9551], ["O", "18f", 0.0132, 0.2889, 0.1374]], "relaxed_in": "r²SCAN", "starting_structure": "a calculated one from the Materials Project"}, "values": {"host_band_gap_eV": 5.42, "stable_charges": [2, 1, 0], "further_charges_may_be_stable": true, "transition_levels": [{"charges": "+2/+1", "above_valence_band_eV": 4.27, "below_conduction_band_eV": 1.16}, {"charges": "+1/0", "above_valence_band_eV": null, "below_conduction_band_eV": null}]}, "ground_state": {"method": "r²SCAN", "program": "our DFT code", "energy_above_hull_meV_per_atom": 34, "magnetic_order": "none"}, "notes_on_the_results": {"notes": ["VASP then ran HSE06 on three of the defect's structures and on the perfect cell, with the atoms held. Those are the states that were stable in r²SCAN or might become so, and the hybrid hasn't tested any other charge. The valence-band top is the perfect cell's highest level, moved by r²SCAN's step from its k-point to the true top, and the gap of 5.4 eV is HSE06's by our DFT code.", "As the Fermi level rises through the gap, the defect's charge goes from +2 to +1, then 0. (+2/+1) lies 4.27 eV above the valence-band top and 1.16 eV below the conduction-band bottom. (+1/0) isn't settled: at a charge of 0, a further electron may well be held like the one before it, but this method can't show by how much. It isn't known whether the defect can turn negative.", "Counting from the valence-band top, the study from r²SCAN's energies, in the same gap, has (+2/+1) at 4.12 eV; (+1/0) not settled. That study's energy at a charge of +1 isn't plain r²SCAN's, whose self-interaction tends to spread a carrier. The trapped electron's energy is taken from its orbital, as calculated in the same structure without that carrier.", "At a charge of +2, it has 7 O at 2.36 to 2.87 Å, and one Zr atom has moved 2.0 Å away from it. At a charge of +1, with one unpaired electron and 58% of the atoms' spin on one Zr, it has 6 O at 2.36 to 2.83 Å, and one Zr atom has moved 2.1 Å away from it.", "With self-interaction taken out, the study in r²SCAN traps an electron 1.30 eV from the conduction-band bottom, at a charge of +1. Methods can differ by half an eV or more on such a carrier, even on one structure.", "Only its likeliest places were calculated, so a lower one may have been missed. At a charge of +2 and +1 it has pushed one Zr so far that it may have taken that atom's site, and left that atom as the interstitial. The two may then cost less apart. Only the nearest neighbours are listed, so longer bonds may be left out.", "HSE06 often makes so wide a gap too narrow, by a few tenths of an eV or, in the widest, by over 2 eV, so levels may lie further from one edge or both than is given, and one just inside the true gap may be missed."], "on_the_method": {"known_error": "This sort of defect wasn't checked systematically, but donors' levels deeper than 0.1 eV were 0.3 eV from measured ones on average, and anion vacancies' 0.5 eV."}}, "run_times": {"this_property": ["Our DFT code, r²SCAN single point (25 atoms, 32 k-points): 13 s on 4 vCPUs (Intel Xeon Platinum 8259CL).", "Our DFT code, HSE06 single point with band energies (25 atoms, 25 k-points, bands at 4 k-points): 82 s on 16 vCPUs (AMD EPYC).", "Our DFT code, r²SCAN single point with band energies (25 atoms, 81 k-points, bands at 4 k-points): 16 s on 4 vCPUs (AMD EPYC).", "Our DFT code, r²SCAN DFPT Γ-point phonons, permittivity and Born charges with their ground state (25 atoms, 32 k-points, further k-points of its own for the field's response): 55 s on 16 vCPUs (Intel Xeon).", "pydefect, finite-size charge corrections, 17 runs: 2 to 5 s each on 4 vCPUs, summing to 49 s.", "Its runs, timed or not, include those on the perfect crystal, and the semilocal search for the defect's structures."]}}